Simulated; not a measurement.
{"formula": "Tl4CePu3O12", "space_group": "C2/m", "property": "orbital make-up of the electronic states", "method": {"name": "r²SCAN+U (U = 1 eV on Ce and 1 eV on Pu), with Löwdin's projections of the states", "program": "dft", "known_error": "We haven't tested it with a U on an f shell, and without a U another choice of orbitals often changes a share by 10 to 60% of itself, and typically moves a centre by 0.1 eV, or by 0.3 for an early metal's d and 0.7 for a metal's p."}, "notes": ["The DFT code projects the states on free atoms' orbitals, made orthogonal by Löwdin's method, and our own script averages over energy, so counts and shares are approximate.", "A shell's centre is the mean energy of the middle 80% of its filled states, over all its element's atoms, and its marks are the means around their 10% and 90% points. Its count includes its share of the bonds, so a formally empty shell has one too.", "What a shell has below the lowest energy that is counted, as in the 2s bands of N, O and F, is left out, so its count can be short.", "Energies are from the valence-band top, and states are counted down to −12 eV, or −17 for Tl 6s. A shell may have gaps between its marks, so its centre is a mean and needn't be a level. Weight in a distant band can pull a mark far out, and the centre too.", "The U lowers the filled states of the shell that it acts on and raises the empty ones, so these figures depend on its size.", "In reality the 5f states of Pu are much changed by spin–orbit coupling and by correlation, which are left out, so their figures are only a rough guide.", "The shares of the highest filled and the lowest empty state are means over any states that are degenerate with them. Those within 0.3 eV can differ, since a flatter band nearby can outweigh that state.", "The rest of the states lies in shells that aren't named, such as most elements' outer s, or in no orbital, as between the atoms. Most metals' empty p shells aren't projected on, so their neighbours' counts and shares take in part of that weight.", "The d shells of Ce and Pu are wide enough to take in part of the neighbours' states, so their weight in the filled states can be too high.", "These states are calculated without spin–orbit coupling, which would split Ce 4f and Tl 6p.", "The remaining notes are on the crystal's structure and ground state.", "In our tests on UO₂, CeO₂ and CeF₃, the gap in r²SCAN+U was about 1 to 3 eV too narrow (against the measured gaps in Chen and Kaltsoyannis, J. Phys. Chem. C 126, 11426, 2022; Lukens et al., Chemical Science, 2023; and Itoh et al., Journal of Luminescence, 2009).", "With spin–orbit coupling a gap in r²SCAN+U is usually too narrow, so it needn't be nearer the real one than the gap without.", "r²SCAN+U can choose the wrong magnetic order, or give one to a crystal that really has none.", "With a U, an order of the f orbitals can distort a crystal far more than it really does."], "caution": "The crystal's structure or ground state is in some doubt; see the notes after the results.", "values": {"filled_shells": {"Tl 6s": {"electrons_per_atom": 1.8, "centre_eV": -2.72, "lower_mark_eV": -5.1, "upper_mark_eV": -0.5}, "Tl 6p": {"electrons_per_atom": 0.5, "centre_eV": -2.67, "lower_mark_eV": -4.3, "upper_mark_eV": -1.0}, "Ce 5d": {"electrons_per_atom": 1.4, "centre_eV": -3.56, "lower_mark_eV": -5.1, "upper_mark_eV": -1.5}, "Ce 4f": {"electrons_per_atom": 0.9, "centre_eV": -1.84, "lower_mark_eV": -3.3, "upper_mark_eV": -0.6}, "Pu 6d": {"electrons_per_atom": 1.7, "centre_eV": -3.85, "lower_mark_eV": -5.2, "upper_mark_eV": -2.1}, "Pu 5f": {"electrons_per_atom": 4.6, "centre_eV": -2.01, "lower_mark_eV": -3.3, "upper_mark_eV": -0.5}, "O 2p": {"electrons_per_atom": 4.6, "centre_eV": -2.35, "lower_mark_eV": -4.3, "upper_mark_eV": -0.7}}, "shares_within_0.3_eV_of_the_valence_band_top_percent": {"O 2p": 53, "Pu 5f": 28, "Tl 6s": 15, "Ce 4f": 1, "Tl 6p": 1, "the rest": 2}, "shares_within_0.3_eV_of_the_conduction_band_bottom_percent": {"Pu 5f": 76, "O 2p": 15, "Ce 4f": 5, "Tl 6p": 1, "Pu 6d": 1, "the rest": 2}, "shares_of_the_highest_filled_state_percent": {"O 2p": 53, "Tl 6s": 33, "Pu 5f": 8, "Ce 4f": 3, "the rest": 2}, "shares_of_the_lowest_empty_state_percent": {"Pu 5f": 77, "O 2p": 13, "Ce 4f": 6, "Tl 6p": 2, "the rest": 2}}, "structure": {"cell": {"a": 8.638, "b": 12.2, "c": 7.465, "beta": 125.17}, "sites": [["Tl", "2a", 0, 0, 0], ["Tl", "2b", 0, 0.5, 0], ["Tl", "4f", 0.25, 0.25, 0.5], ["Ce", "2c", 0, 0, 0.5], ["Pu", "2d", 0, 0.5, 0.5], ["Pu", "4e", 0.25, 0.25, 0], ["O", "4g", 0, 0.2501, 0], ["O", "4i", 0.2734, 0, 0.4974], ["O", "8j", 0.1247, 0.376, 0.7482], ["O", "8j", 0.1279, 0.1275, 0.755]], "relaxed_in": "r²SCAN+U (U = 1 eV on Ce and 1 eV on Pu)", "starting_structure": "a calculated one from the Alexandria database"}, "ground_state": {"method": "r²SCAN+U", "program": "dft", "energy_above_hull_meV_per_atom": 173, "magnetic_order": "antiferromagnetic"}, "notes_on_the_results": {"notes": ["The remaining notes are on the crystal's structure and ground state.", "The crystal's structure is within 0.1 Å of space group I4/mmm.", "The crystal's relaxation began in space group Im-3m with 20 atoms in the primitive cell, and didn't keep that symmetry.", "The ground state's moments on plutonium are the spins alone, without the orbital moments that spin–orbit coupling brings. The real moments on plutonium, and their order, may be quite different, or they may vanish.", "The electrons with a U may settle in several states, and this is the lowest that a search found in this cell.", "The ground state's band edges weren't searched for again with spin–orbit coupling, so its gap with that may be too wide."]}, "run_times": {"this_property": ["r²SCAN+U single point with density of states (40 atoms, 3×3×3 k-mesh, 7×7×7 k-mesh for the density of states, spin-polarised): 5.9 min on 16 vCPUs (Intel Xeon)."]}}